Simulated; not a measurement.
{"formula": "Na2BiPuO6", "space_group": "R3", "property": "refractive index and optical absorption", "method": {"name": "r²SCAN by independent particles, moved to HSE06's gap, without excitons, local fields, phonons or spin–orbit coupling", "program": "dft", "known_error": "We have no test on magnets, and in our tests on 54 other crystals with direct gaps over 1.2 eV, it missed the refractive index measured below the gap by 3% on average."}, "notes": ["In a magnet one shift for all transitions is crude, and those within an ion's own shell, which colour many such crystals, are missing. With Bi and Pu, spin–orbit coupling could lower the edge by anything from almost nothing to about 1.2 eV, and no value from this spectrum is corrected for that. If p, d or f levels of Bi and Pu form a band edge, spin–orbit coupling mixes them, which can brighten a weak or forbidden transition, though not one that parity forbids, and can shrink the spread between polarisations. r²SCAN misplaces the f levels of Pu, so the transitions from or to them are unreliable.", "Spin–orbit coupling, which is left out, splits a partly filled f shell, and may change the gap and this spectrum markedly.", "The onsets share the error of HSE06's gap. We have no test on such magnets, and in our tests on four magnetic dioxides of actinides HSE06 missed the measured gap by 0.3 eV on average.", "The remaining notes are on the crystal's structure and ground state.", "A partly filled 5f shell has several states in r²SCAN, and a calculation can end in one that is up to 0.1 eV per atom above the lowest, with another gap and another ranking of the magnetic orders.", "r²SCAN puts the filled 5f levels of plutonium too high and the empty ones too low, so the real gap may be much wider than r²SCAN's, as it was by 1.5 to 2 eV in our tests of three dioxides.", "The ground state's two gaps alone don't show whether spin–orbit coupling has inverted the bands.", "With spin–orbit coupling a gap in r²SCAN is usually too narrow, unless the bands are inverted, so it needn't be nearer the real one than the gap without.", "r²SCAN can choose the wrong magnetic order, or give one to a crystal that really has none."], "caution": "Some of these results are doubtful; see the notes after them.", "values": {"refractive_index_at_long_wavelengths": 2.6, "electronic_permittivity": 6.76, "refractive_index_at_589_nm": 3.3, "refractive_index_at_589_nm_by_polarisation": {"across c": 3.45, "along c": 3.02}, "birefringence_at_long_wavelengths": 0.045, "birefringence_at_589_nm": 0.495, "abbe_number": null, "onset_of_direct_absorption_at_1_per_μm_eV": 1.83, "onset_above_band_gap_eV": 0.05, "onset_of_direct_absorption_at_10_per_μm_eV": 2.15, "direct_absorption_at_589_nm_per_μm": 7.3, "efficiency_of_an_ideal_solar_cell_0.5_μm_thick_by_direct_absorption_percent": 25.4}, "structure": {"cell": {"a": 5.786, "c": 14.779}, "sites": [["Na", "3a", 0, 0, 0], ["Na", "3a", 0, 0, 0.4946], ["Bi", "3a", 0, 0, 0.2235], ["Pu", "3a", 0, 0, 0.7185], ["O", "9b", 0.0203, 0.4076, 0.4594], ["O", "9b", 0.0778, 0.7101, 0.3037]], "relaxed_in": "r²SCAN", "starting_structure": "a calculated one from the Alexandria database"}, "ground_state": {"method": "r²SCAN", "program": "dft", "energy_above_hull_meV_per_atom": 49, "magnetic_order": "antiferromagnetic"}, "notes_on_the_results": {"notes": ["Every transition is moved up by 0.70 eV, which makes the least direct gap 1.82 eV, as in HSE06. The band gap in HSE06 is 1.77 eV, and without phonons nothing is absorbed between the two.", "The transition across r²SCAN's least direct gap is weak: its Kane energy 2|p|²/m is 0.45 eV, as a mean over polarisations (0.00 across c and 1.3 along c). No transition at that point up to 3.0 eV higher has a mean Kane energy of 1 eV.", "Some polarisation reaches 1 per μm at 1.82 eV, and at 2.04 eV all of them do, a spread of 0.22 eV. By axis, it is first reached at 2.01 eV across c and 1.82 eV along c.", "Up to 9 eV, the mean ε₂, smoothed by 0.1 eV, has peaks of 5.9 at 2.4 eV, 12 at 3.3 eV and 6.4 at 5.7 eV.", "Light of 589 nm lies above the direct gap, so the index there is the real part of a complex one, which we haven't tested and which can change fast with the wavelength. The mean index doesn't rise from 656 nm to 486, where it is 3.19 and 2.48, so it has no Abbe number.", "Sunlight (AM1.5G) offers 20.3 mA/cm² above the band gap of 1.77 eV, of which a film 500 nm thick on a mirror, with no reflection at its front, absorbs 18.7. With only the radiative loss of a perfect absorber with that gap, a film's efficiency would be 25.4%.", "The order of its spins splits polarisations that the given structure makes alike, so the spread of the onsets is unsure, and the birefringence may owe something to that order.", "The remaining notes are on the crystal's structure and ground state.", "The ground state's moments on plutonium are the spins alone, without the orbital moments that spin–orbit coupling brings. The real moments on plutonium, and their order, may be quite different, or they may vanish."]}, "run_times": {"this_property": ["HSE06 single point with band energies (20 atoms, 24 k-points, bands at 6 k-points, spin-polarised): 12 min on 16 vCPUs (AMD EPYC).", "PBEsol+U single point, 2 runs (20 atoms, 12 k-points, spin-polarised): 22 to 29 s each on 4 vCPUs (AMD EPYC).", "PBEsol+U search for the lowest filling of the orbitals (20 atoms, 12 k-points, spin-polarised, light settings): 14 s on 4 vCPUs (AMD EPYC).", "HSE06 single point (20 atoms, 24 k-points, spin-polarised): 6.6 min on 16 vCPUs (AMD EPYC).", "r²SCAN single point with independent-particle optics, 2 runs (20 atoms, 200 k-points, spin-polarised): 3.2 min (1 k-point for the optics, 51 empty bands) and 30 min (85 empty bands, k·p interpolation between the k-points) on 16 vCPUs (AMD EPYC).", "Together these used 14 vCPU-hours."]}}